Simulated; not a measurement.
{"formula": "C20H14CdO10", "space_group": "P-1", "property": "refractive index and optical absorption", "method": {"name": "r²SCAN+rVV10 by independent particles, moved to HSE06's gap, without excitons, local fields, phonons or spin–orbit coupling", "program": "dft", "known_error": "In our tests on three crystals of molecules or rare-gas atoms the refractive index was 6 to 9% too high, partly because their relaxed cells are denser than the measured ones."}, "notes": ["Local fields, which are strong in a molecule or a molecular ion, would lower the index most along its bonds, and can halve the birefringence, though they hardly changed a carbonate's.", "The onsets rest on HSE06's gap, which is too narrow in such crystals, and leave out excitons, which lower a real edge and so take back much of that error, or reverse it. In our two tests, that gap lay 0.3 and 0.4 eV above the measured edge of absorption.", "Coordinates of k are in the reciprocal axes of the conventional cell.", "The remaining notes are on the crystal's structure and ground state.", "In a crystal of molecules, the gap in r²SCAN+rVV10 was typically 35 to 45% narrower than by G₀W₀ in our tests."], "values": {"refractive_index_at_long_wavelengths": 1.86, "electronic_permittivity": 3.47, "refractive_index_at_589_nm": 1.95, "refractive_index_at_589_nm_by_polarisation": {"at 8° from b": 1.56, "at 30° from a": 1.92, "at 25° from c": 2.3}, "birefringence_at_long_wavelengths": 0.593, "birefringence_at_589_nm": 0.737, "abbe_number": 11, "onset_of_direct_absorption_at_1_per_μm_eV": 3.57, "onset_above_band_gap_eV": 0.04, "onset_of_direct_absorption_at_10_per_μm_eV": 3.57, "direct_absorption_at_589_nm_per_μm": 0, "efficiency_of_an_ideal_solar_cell_0.5_μm_thick_by_direct_absorption_percent": 1.0}, "structure": {"cell": {"a": 6.608, "b": 6.716, "c": 10.401, "alpha": 94.42, "beta": 91.72, "gamma": 111.37}, "sites": [["Cd", "1a", 0, 0, 0], ["H", "2i", 0.0933, 0.6894, 0.4571], ["H", "2i", 0.1245, 0.6702, 0.9178], ["H", "2i", 0.1296, 0.424, 0.0846], ["H", "2i", 0.1578, 0.1961, 0.3718], ["H", "2i", 0.1702, 0.687, 0.6933], ["H", "2i", 0.226, 0.7096, 0.2347], ["H", "2i", 0.4557, 0.2512, 0.2226], ["C", "2i", 0.2308, 0.1986, 0.7514], ["C", "2i", 0.2548, 0.7119, 0.4962], ["C", "2i", 0.2985, 0.7115, 0.6267], ["C", "2i", 0.322, 0.2235, 0.4082], ["C", "2i", 0.3686, 0.2255, 0.5393], ["C", "2i", 0.3879, 0.735, 0.275], ["C", "2i", 0.4216, 0.7423, 0.4105], ["C", "2i", 0.4473, 0.2404, 0.8057], ["C", "2i", 0.4897, 0.2555, 0.3257], ["C", "2i", 0.4979, 0.2542, 0.949], ["O", "2i", 0.0058, 0.3063, 0.1155], ["O", "2i", 0.064, 0.1686, 0.8087], ["O", "2i", 0.2031, 0.1942, 0.6199], ["O", "2i", 0.3141, 0.6212, 0.0096], ["O", "2i", 0.3592, 0.1407, 0.0196]], "relaxed_in": "r²SCAN+rVV10", "starting_structure": "a measured one from the Crystallography Open Database"}, "ground_state": {"method": "r²SCAN+rVV10", "program": "dft", "energy_above_hull_meV_per_atom": 195, "magnetic_order": "none"}, "notes_on_the_results": {"notes": ["Every transition is moved up by 0.74 eV, which makes the least direct gap 3.57 eV, as in HSE06. The band gap in HSE06 is 3.53 eV, and without phonons nothing is absorbed between the two.", "The transition across r²SCAN+rVV10's least direct gap, at the zone-boundary point k = (0, 0, 0.5), is allowed: its Kane energy 2|p|²/m is 1.22 eV, as a mean over polarisations.", "Some polarisation reaches 1 per μm at 3.57 eV, and at 4.12 eV all of them do, a spread of 0.55 eV. The first polarisation lies at 17° from c and the last at 12° from b, 74° apart.", "Up to 11 eV, the mean ε₂, smoothed by 0.1 eV, has 6 peaks, of which the lowest in energy and the most prominent are 5.2 at 3.7 eV, 4.1 at 4.3 eV, 4.9 at 5.5 eV and 3.5 at 6.1 eV."]}, "run_times": {"this_property": ["HSE06 single point with band energies (45 atoms, 24 k-points, bands at 7 k-points): 27 s on 32 vCPUs (Intel Xeon).", "r²SCAN+rVV10 single point with independent-particle optics (45 atoms, 48 k-points, 24-point k-mesh for the optics, 193 bands, k·p interpolation between the k-points): 39 s on 16 vCPUs (Intel Xeon).", "r²SCAN+rVV10 single point with independent-particle optics (45 atoms, 48 k-points, 1 k-point for the optics, 63 empty bands): 30 s on 16 vCPUs (AMD EPYC).", "Together these used 33 vCPU-minutes."]}}